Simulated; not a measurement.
{"material": "amorphous Zr₅₄Ta₄₆", "family": "amorphous metals", "design": {"base": "Zr", "second": "Ta", "second_percent": 46, "third": null, "third_percent": 0, "fourth": null, "fourth_percent": 0}, "nominal_atomic_percent": {"Ta": 46.0, "Zr": 54.0}, "method": "One cell of this glass, which learned potentials quenched from the melt and DFT then relaxed. One cell's values scatter about the glass's. So fast a quench leaves more disorder than a real glass has, and the composition may really crystallise or unmix. VASP then calculated the cells in r²SCAN at one k-point, without spin. A cell counts as relaxed if no force is over 0.15 eV/Å. For the moduli, our DFT code relaxed the atoms of this cell further, to a tolerance of 0.01 eV/Å, in r²SCAN at one k-point, at VASP's volume and with spin treated as in VASP. No atom moved by more than 0.05 Å. Our DFT code then relaxed the atoms again under each of six strains, at ±1%. A cell gives no moduli if an atom then moves by over 0.15 Å. One k-point is coarse for a metal, so a finer mesh could move the moduli either way. The moduli are Voigt's averages, an upper bound. Neighbours are counted within the mean of their solid-angle shells, and their means are over the atoms. The mean bond length averages each kind of bond's median. The formation energy is from the elements' crystals and molecules, whose runs had their own cutoff and k-meshes, with no correction.", "check_against_measurements": {"summary": "Against measurements on amorphous metals, this method's mean error, and its root-mean-square error in a change, were: density 3% high and 9% (31 cases); Young's modulus 9% low and 17% (58 cases, and 2 with no value). Over amorphous materials of all sorts, they were 1% high and 2% for 50 bond lengths, and 1% high and 13% for 53 coordination numbers. No formation energy or thermal conductivity was compared. Magnetisations were compared almost only for alloys rich in Fe, Co and Ni. The spins start parallel, so a dilute alloy can keep a moment here and really be no ferromagnet, as Co₄₅Y₅₅ did, with 0.12 T. Moduli for which DFT relaxed the atoms under strain, as here, weren't compared with measurements. In those that were, a learned potential proposed how the atoms shift, which relaxes them less fully, and so gives stiffer values. So this record's method is probably further below measured moduli, on average, than that comparison shows.", "properties": {"density": {"bar": "missed, with an error in a change of 9%, against a bar of 5.5% and 80% for predicting no change", "least_change_taken_as_resolved": "10%"}, "Young's modulus": {"bar": "unchecked", "least_change_taken_as_resolved": "22%"}}}, "atoms_in_the_cell": {"Ta": 46, "Zr": 54}, "density_g_per_cm3": 10.443, "youngs_modulus_gpa": 72.885, "mean_coordination": 12.46, "mean_bond_length_angstrom": 3.109, "formation_energy_ev_per_atom": 0.187, "bulk_modulus_gpa": 119.244, "shear_modulus_gpa": 26.065, "failures": [], "structure_from_the_learned_potential": {"cubic_cell_side_angstrom": 12.854, "positions_angstrom": {"Ta": [[11.9, 5.008, 6.817], [3.086, 9.854, 7.061], [4.63, 1.996, 3.047], [0.286, 3.436, 4.83], [11.923, 0.851, 12.762], [3.013, 4.187, 3.933], [7.348, 3.802, 7.585], [8.807, 4.46, 2.163], [2.938, 12.597, 7.786], [12.303, 5.267, 11.11], [1.08, 12.744, 9.912], [2.55, 2.331, 9.107], [4.488, 4.787, 8.952], [9.406, 11.507, 12.533], [3.545, 9.201, 4.347], [5.697, 9.087, 6.527], [1.964, 1.629, 12.038], [0.915, 8.174, 7.815], [3.826, 0.099, 10.506], [0.193, 9.638, 10.205], [9.433, 8.551, 0.427], [4.587, 2.754, 11.194], [3.301, 6.565, 2.588], [1.746, 6.118, 0.14], [2.061, 11.736, 5.062], [8.454, 11.242, 9.826], [11.621, 7.153, 9.174], [10.731, 5.417, 4.265], [2.494, 3.999, 6.651], [6.304, 6.416, 7.21], [4.711, 10.776, 11.916], [0.233, 3.487, 0.274], [4.344, 0.626, 0.488], [10.219, 9.301, 10.805], [7.743, 5.902, 0.013], [0.704, 11.082, 2.827], [7.938, 5.33, 5.001], [11.285, 12.487, 2.302], [2.769, 10.387, 9.778], [6.966, 6.021, 9.903], [9.616, 6.483, 11.008], [0.791, 9.319, 5.15], [8.217, 8.189, 5.597], [2.214, 4.289, 11.088], [9.512, 1.144, 11.02], [1.756, 7.111, 10.288]], "Zr": [[8.992, 1.075, 1.151], [11.947, 10.462, 0.327], [4.66, 7.993, 9.361], [9.22, 10.498, 2.651], [6.561, 0.05, 2.817], [5.307, 8.223, 1.355], [0.272, 1.925, 7.383], [2.811, 8.703, 12.272], [5.174, 1.77, 8.239], [11.179, 7.823, 5.989], [10.612, 9.856, 8.042], [3.28, 3.662, 1.013], [7.622, 2.692, 3.658], [5.585, 7.052, 4.404], [12.459, 2.406, 10.342], [6.506, 2.873, 0.652], [0.983, 6.444, 4.996], [7.924, 8.563, 8.625], [7.068, 8.722, 11.456], [1.873, 11.633, 12.664], [0.546, 5.228, 2.527], [2.954, 1.605, 5.45], [12.441, 0.595, 4.819], [1.519, 8.522, 2.126], [9.241, 6.012, 7.58], [7.438, 3.342, 10.634], [1.484, 1.287, 2.321], [12.378, 7.831, 12.364], [10.178, 3.751, 9.123], [5.252, 4.009, 5.658], [0.38, 11.209, 7.519], [7.99, 11.11, 6.572], [9.319, 0.232, 4.42], [6.706, 0.241, 11.445], [5.815, 5.046, 2.392], [10.586, 0.169, 7.409], [11.213, 2.668, 2.612], [8.078, 1.012, 8.555], [10.011, 2.993, 5.939], [11.289, 11.999, 10.259], [5.605, 11.16, 8.81], [6.837, 1.28, 5.86], [4.77, 5.817, 12.023], [3.411, 6.839, 6.645], [3.803, 11.351, 2.38], [4.85, 11.864, 5.574], [11.513, 8.373, 2.958], [1.067, 5.048, 8.58], [10.082, 3.571, 12.364], [6.859, 10.765, 0.867], [10.85, 5.902, 1.023], [11.028, 10.785, 5.037], [8.342, 7.366, 2.762], [6.51, 9.991, 3.864]]}}, "structure_relaxed_by_dft": {"cubic_cell_side_angstrom": 12.82, "positions_angstrom": {"Ta": [[11.866, 4.891, 6.771], [3.059, 9.847, 7.062], [4.454, 1.749, 3.154], [0.122, 3.43, 4.684], [11.984, 0.767, 0.01], [3.044, 4.169, 3.868], [7.329, 3.745, 7.482], [8.78, 4.357, 2.163], [3.027, 12.59, 7.772], [12.345, 5.263, 11.131], [1.17, 12.747, 9.898], [2.621, 2.375, 8.995], [4.406, 4.864, 8.922], [9.426, 11.49, 12.518], [3.437, 9.239, 4.331], [5.637, 9.062, 6.538], [2.042, 1.64, 11.992], [0.901, 8.107, 7.74], [3.953, 0.181, 10.464], [0.258, 9.494, 10.147], [9.413, 8.751, 0.55], [4.68, 2.878, 11.172], [3.185, 6.595, 2.672], [1.856, 6.135, 0.145], [2.061, 11.783, 4.892], [8.385, 11.077, 9.918], [11.604, 7.05, 9.124], [10.631, 5.398, 4.226], [2.195, 4.052, 6.483], [6.251, 6.396, 7.237], [4.903, 10.759, 11.692], [0.258, 3.406, 0.301], [4.433, 0.719, 0.502], [10.244, 9.209, 10.851], [7.7, 5.778, 0.031], [0.704, 11.148, 2.7], [7.884, 5.406, 5.085], [11.01, 12.181, 2.236], [2.823, 10.388, 9.788], [6.999, 5.975, 9.938], [9.625, 6.417, 10.961], [0.71, 9.381, 5.175], [8.114, 8.202, 5.58], [2.24, 4.258, 11.053], [9.631, 1.083, 10.976], [1.896, 7.05, 10.192]], "Zr": [[8.949, 1.093, 1.082], [12.137, 10.499, 0.172], [4.692, 7.982, 9.362], [8.929, 10.317, 3.063], [6.594, 0.088, 2.823], [5.295, 8.166, 1.405], [0.211, 1.866, 7.32], [2.871, 8.75, 12.278], [5.278, 1.764, 8.317], [11.015, 7.792, 5.9], [10.641, 9.763, 8.047], [3.318, 3.621, 1.029], [7.278, 2.889, 3.922], [5.474, 6.986, 4.42], [12.537, 2.402, 10.298], [6.511, 2.857, 0.741], [0.88, 6.469, 4.924], [7.944, 8.48, 8.613], [7.061, 8.503, 11.566], [2.041, 11.662, 12.546], [0.461, 5.264, 2.402], [2.847, 1.636, 5.531], [12.407, 0.525, 4.629], [1.455, 8.501, 2.204], [9.229, 5.936, 7.596], [7.51, 3.275, 10.57], [1.5, 1.253, 2.244], [12.43, 7.821, 12.372], [10.22, 3.738, 9.132], [5.027, 4.057, 5.885], [0.429, 11.264, 7.496], [8.031, 11.061, 6.521], [9.374, 0.436, 4.387], [6.815, 0.271, 11.412], [5.744, 5.095, 2.341], [10.568, 0.079, 7.39], [11.133, 2.671, 2.539], [8.106, 0.932, 8.568], [9.944, 3.004, 5.88], [11.326, 11.904, 10.183], [5.644, 11.229, 8.73], [6.814, 1.156, 5.874], [4.759, 5.831, 11.983], [3.361, 6.877, 6.623], [3.84, 11.303, 2.25], [4.782, 11.891, 5.479], [11.452, 8.51, 2.895], [1.01, 4.981, 8.575], [10.147, 3.538, 12.292], [6.826, 10.742, 0.868], [10.699, 6.006, 0.942], [10.985, 10.803, 5.055], [8.256, 7.283, 2.685], [6.293, 9.98, 3.879]]}}, "run_times": ["tight r²SCAN relaxation in our DFT code, 6 runs (100 atoms): 47 to 170 s each on 16 vCPUs (AMD EPYC, Intel Xeon).", "r²SCAN relaxations in our DFT code at a strain of each sign, 26 runs (100 atoms): 78 to 305 s each on 16 vCPUs (AMD EPYC, Intel Xeon)."]}